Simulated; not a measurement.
{"formula": "Y3Pd8Zn", "space_group": "R3m", "property": "orbital make-up of the electronic states", "method": {"name": "r²SCAN, with Löwdin's projections of the states", "program": "our DFT code", "known_error": "In our tests on 61 crystals, our DFT code and VASP agreed within 0.05 eV on a centre and 1 point on a share nine times in ten, but another choice of orbitals often changes a share by 10 to 60% of itself, and typically moves a centre by 0.1 eV, or by 0.3 for an early metal's d and 0.7 for a metal's p."}, "notes": ["Our DFT code projects the states on free atoms' orbitals, made orthogonal by Löwdin's method, and our own script averages over energy, so counts and shares are approximate.", "A shell's centre is the mean energy of the middle 80% of its filled states, over all its element's atoms, and its marks are the means around their 10% and 90% points. Its count includes its share of the bonds, so a formally empty shell has one too.", "In our tests against measurement (in arXiv:1505.05245 and arXiv:2007.11150), r²SCAN put the d states of Zn and Cd 1.6 to 3.2 eV too high.", "Energies are from the Fermi level, and states are counted down to −12 eV, or −17 for Y 4d and Zn 3d. A shell may have gaps between its marks, so its centre is a mean and needn't be a level. Weight in a distant band can pull a mark far out, and the centre too.", "Densities of states are of both spins, and are converged to about 5%, except beside narrow peaks and in dips. Those at the Fermi level are averaged over about 0.1 eV, so beside a steep edge they take in its tail.", "The rest of the states lies in shells that aren't named, such as most elements' outer s, or in no orbital, as between the atoms. Most metals' empty p shells aren't projected on, so their neighbours' counts and shares take in part of that weight.", "The d shell of Y is wide enough to take in part of the neighbours' states, so its weight in the filled states and at the Fermi level can be too high."], "structure": {"cell": {"a": 5.358, "c": 26.273}, "sites": [["Y", "3a", 0, 0, 0], ["Y", "3a", 0, 0, 0.1309], ["Y", "3a", 0, 0, 0.5229], ["Pd", "3a", 0, 0, 0.3199], ["Pd", "3a", 0, 0, 0.8202], ["Pd", "9b", 0.1664, 0.8336, 0.4037], ["Pd", "9b", 0.1681, 0.8319, 0.9034], ["Zn", "3a", 0, 0, 0.6486]], "relaxed_in": "r²SCAN", "starting_structure": "a guess, made by putting other elements into a known structure and scaling its cell"}, "values": {"filled_shells": {"Y 4d": {"electrons_per_atom": 1.9, "centre_eV": -2.74, "lower_mark_eV": -4.8, "upper_mark_eV": -0.5}, "Pd 4d": {"electrons_per_atom": 9.3, "centre_eV": -3.09, "lower_mark_eV": -4.7, "upper_mark_eV": -1.3}, "Zn 3d": {"electrons_per_atom": 10.0, "centre_eV": -7.39, "lower_mark_eV": -7.4, "upper_mark_eV": -7.3}}, "states_at_the_fermi_level_per_eV_per_atom": 0.4, "mean_states_per_eV_per_atom_in_ranges_from_the_fermi_level": {"−1.5 to 0 eV": 0.66, "−0.3 to 0 eV": 0.48, "0 to 0.3 eV": 0.52, "0 to 1.5 eV": 0.53}, "shares_at_the_fermi_level_percent": {"Pd 4d": 42, "Y 4d": 25, "the rest": 34}, "states_at_the_fermi_level_per_eV_per_atom_of_its_element": {"Y 4d": 0.4, "Pd 4d": 0.25, "Zn 3d": 0.003}}, "ground_state": {"method": "r²SCAN", "program": "our DFT code", "energy_above_hull_meV_per_atom": 146, "magnetic_order": "none"}, "notes_on_the_results": {"notes": ["Within 1.5 eV of the Fermi level the density of states, per eV and atom and averaged over about 0.1 eV, is highest (1.34) at the lower end of that range. Within 1.5 eV of the Fermi level it is lowest (0.33) at +1.00 eV."]}, "run_times": {"this_property": ["Our DFT code, r²SCAN single point with density of states (12 atoms, 8×8×8 k-mesh, 15×15×15 k-mesh for the density of states): 80 s on 16 vCPUs (AMD EPYC)."]}}